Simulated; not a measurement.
{"formula": "SrMgGaGe2", "space_group": "I-4m2", "property": "Bader charges", "method": {"name": "r²SCAN, with Bader's analysis of the density", "program": "our DFT code", "known_error": "In our tests on over 100 crystals, our DFT code's and VASP's mean charges of an element differed by 0.01 e in the median, and by about 0.3 e at most, in perchlorates, where our DFT code's match a calculation with all the electrons."}, "notes": ["A Bader charge is not an oxidation state: in a salt it's usually smaller, and in an alloy it also counts how the atoms share the space.", "Our own script averages the atoms' charges, and gives any maximum of the density on a bond between two like atoms of a non-metal or metalloid to those atoms.", "Electrons between the atoms, as in an electride, count as an atom's unless the density has a maximum there."], "values": {"mean_charges_e": {"Sr": 1.39, "Mg": 1.56, "Ga": -0.27, "Ge": -1.34}, "mean_basin_volumes_Å3": {"Sr": 19.9, "Mg": 6.6, "Ga": 23.1, "Ge": 31.1}}, "structure": {"cell": {"a": 4.326, "c": 11.962}, "sites": [["Sr", "2a", 0, 0, 0], ["Mg", "2c", 0, 0.5, 0.25], ["Ga", "2d", 0, 0.5, 0.75], ["Ge", "4e", 0, 0, 0.3859]], "relaxed_in": "r²SCAN", "starting_structure": "a calculated one from the Alexandria database"}, "ground_state": {"method": "r²SCAN", "program": "our DFT code", "energy_above_hull_meV_per_atom": 52, "magnetic_order": "none"}, "run_times": {"this_property": ["Our DFT code, r²SCAN single point with Bader charges (5 atoms, 800 k-points): 17 s on 4 vCPUs (AMD EPYC)."]}}